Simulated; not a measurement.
{"formula": "HfFeIrGa", "space_group": "F-43m", "property": "dielectric response", "method": {"name": "PBEsol+U (U = 3.5 eV on Fe) perturbation theory, at 0 K", "program": "dft", "known_error": "In our tests of PBEsol on magnetic insulators, nearly all with a U, the electronic permittivity was typically 17% above the measured one (17 crystals, whose mean errors ran from 5 to 40%), and the static one typically 15% off, mostly too high, and at worst by about 43% (19, many measured at room temperature)."}, "notes": ["HSE06, or a U, can also open a gap in a crystal that is really a metal, and an insulator's response then doesn't apply to it.", "The remaining notes are on the crystal's structure and ground state.", "r²SCAN puts the magnetic metals Cr, Fe and Co too low in energy beside many of their compounds, so one that has been made can seem unstable, most of all where that element is among its competing phases."], "caution": "Some of these results are doubtful; see the notes after them.", "structure": {"cell": {"a": 6.168}, "sites": [["Hf", "4a", 0, 0, 0], ["Fe", "4c", 0.25, 0.25, 0.25], ["Ir", "4d", 0.75, 0.75, 0.75], ["Ga", "4b", 0.5, 0.5, 0.5]], "relaxed_in": "r²SCAN", "starting_structure": "a calculated one from the Open Quantum Materials Database"}, "values": {"static_permittivity": null, "electronic_permittivity": null, "ionic_permittivity": null, "refractive_index": null, "principal_refractive_indices": null, "birefringence": null, "reflectance_below_the_gap": null, "electronic_polarisability_Å3_per_formula_unit": null, "static_permittivity_tensor": null, "electronic_permittivity_tensor": null, "born_charges_e": null, "infrared_active_frequencies_cm-1": null, "permittivity_that_each_adds": null, "other_optical_frequencies_cm-1": null, "highest_polar_longitudinal_frequency_cm-1": null}, "ground_state": {"method": "r²SCAN", "program": "dft", "energy_above_hull_meV_per_atom": 151, "magnetic_order": "antiferromagnetic"}, "notes_on_the_results": {"notes": ["Those differ slightly, which adds to the error of any difference between the runs, and can by itself fail a check.", "No permittivity is given. In r²SCAN the gap is under 0.3 eV, so the crystal was relaxed again in PBEsol+U, with a U of 3.5 eV on Fe. These results are for that crystal, and the structure that is given is the one from which it began. The new cell is 3.9% larger. Its largest moment is 2.6 μB, against the ground state's 1.1. In PBEsol+U the crystal has no gap, so it screens a steady field completely.", "The crystal has no gap in r²SCAN, and a separate run found one of 0.54 eV in HSE06. That gap is without spin–orbit coupling, which could narrow or close it.", "The remaining notes are on the crystal's structure and ground state.", "Only some starts reach its moments, and DFT often gives such a metal moments that the real one lacks, so this one's may not be real."]}, "run_times": {"this_property": ["r²SCAN+U single point, 8 runs (8 atoms, spin-polarised): from 14 s (49 k-points, light settings) to 2.6 min (108 k-points) on 4 vCPUs (Intel Xeon), summing to 5.7 min.", "r²SCAN+U single point (8 atoms, 864 k-points, spin-polarised): 26 s on 16 vCPUs (Intel Xeon).", "r²SCAN+U search for the lowest filling of the orbitals, 2 runs (8 atoms, 25 k-points, spin-polarised, light settings): 14 s to 2.6 min each on 4 vCPUs (Intel Xeon).", "r²SCAN+U single point (8 atoms, 108 k-points, spin-polarised): 1.7 min on 4 vCPUs (Intel Xeon).", "r²SCAN+U relaxation (8 atoms, 392 k-points, spin-polarised, 7 steps): 21 s on 16 vCPUs (Intel Xeon).", "PBEsol+U single point, 8 runs (8 atoms, spin-polarised): from 6 s (49 k-points, light settings) to 2.5 min (108 k-points) on 4 vCPUs (Intel Xeon), summing to 4.8 min.", "PBEsol+U search for the lowest filling of the orbitals, 2 runs (8 atoms, 25 k-points, spin-polarised, light settings): 8 to 77 s each on 4 vCPUs (Intel Xeon).", "PBEsol+U single point, 4 runs (8 atoms, spin-polarised): from 24 s (49 k-points, light settings) to 3.9 min (108 k-points) on 4 vCPUs (Intel Xeon), summing to 7.8 min.", "PBEsol+U relaxation (8 atoms, 392 k-points, spin-polarised, 6 steps): 21 s on 16 vCPUs (Intel Xeon).", "PBEsol+U single point with band energies (8 atoms, 864 k-points, bands at 180 k-points, spin-polarised): 39 s on 16 vCPUs (Intel Xeon).", "Together these used 2.1 vCPU-hours."]}}